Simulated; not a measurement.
{"property": "how strain changes a point defect's energies", "host": "B2 NiAl", "formula": "NiAl", "defect": "Y on a site of Ni", "symbol": "Y_Ni", "method": "Plane-wave PAW DFT, in a supercell of 128 sites with 6×6×6 k-points, Methfessel–Paxton smearing of 0.2 eV and the defect's own symmetry, at 0 K and without vibrations, dispersion or spin–orbit coupling. It started on that site and was rattled and relaxed, and no other site was searched. PBEsol relaxed the atoms to 0.005 eV/Å without strain, and to 0.01 at each strain of the series. r²SCAN and RPBE each moved the atoms again, without strain. Each method has its own lattice and elastic constants, and its cutoff's middle is 390 eV in PBEsol, 570 eV in r²SCAN and 390 eV in RPBE. Each relaxed cell was searched for lower electronic states of that symmetry. A strained one starts from the unstrained structure and magnetic order, so another form may come lower under strain. Dipoles come from the stress less the perfect supercell's, averaged over the defect's own symmetry.", "known_error": "On about 4×4×4 k-points the main method (PBEsol, or RPBE in Fe, Co and Ni) missed 63 measured volumes of solutes and vacancies in elemental metals by just over 25% of their mean size on average, with every clear sign right, which narrowly fails a mark that was set beforehand. It was worst in iron and for both vacancies that were checked, whose contractions came out about twice the measured ones. No compound was checked. The series' departures from straight lines depend on the k-mesh, and are unsure.", "definitions": "Strain and stress are positive in tension. The conventional cell's a lies along x and its b in the plane of x and y, and tensors are listed as xx, yy, zz, yz, xz and xy. The elastic dipole is minus the formation energy's slope in the strain, with the atoms' chemical potentials fixed. The relaxation volume is that energy's slope in the pressure, where 1 Å³ is 6.24 meV/GPa. It's the crystal's change of volume at a fixed number of sites. An atom's listed neighbours are only its nearest, and may leave out bonds that are over about a tenth longer. Under biaxial strain the crystal is a film on the named plane with a free face, and under uniaxial stress a bar along the named direction with free sides, both by linear elasticity.", "notes": [], "host_crystal": {"space_group": "Pm-3m", "a_b_c_Å": {"PBEsol": [2.862, 2.862, 2.862], "r²SCAN": [2.864, 2.864, 2.864], "RPBE": [2.916, 2.916, 2.916]}, "volume_per_atom_Å3": {"PBEsol": 11.72, "r²SCAN": 11.74, "RPBE": 12.4}, "bulk_modulus_GPa": {"PBEsol": 173, "r²SCAN": 176, "RPBE": 149}, "elastic_constants_in_PBEsol_GPa": {"C11": 225, "C12": 147, "C44": 128}}, "structure_in_PBEsol": {"point_group_within_0.04_Å": "m-3m", "in_words": "One Y has 8 Al at 2.73 Å and 6 Ni at 2.85 Å, and lies on a site of Ni, which in the perfect crystal has 8 neighbours at a mean 2.48 Å.", "nearest_atoms_Å": ["Y 0.00 0.00 0.00", "Al 1.58 1.58 1.58", "Al -1.58 1.58 1.58", "Al 1.58 1.58 -1.58", "Al -1.58 1.58 -1.58", "Al -1.58 -1.58 1.58", "Al 1.58 -1.58 1.58", "Al -1.58 -1.58 -1.58", "Al 1.58 -1.58 -1.58", "Ni 0.00 0.00 2.85", "Ni 2.85 0.00 0.00", "Ni -2.85 0.00 0.00", "Ni 0.00 0.00 -2.85", "Ni 0.00 2.85 0.00", "Ni 0.00 -2.85 0.00"]}, "Bader_charges_and_volumes_in_PBEsol": "Y +0.98 e and 14.1 Å³; the perfect host's Al +1.74 e and 6.2 Å³; the perfect host's Ni -1.74 e and 17.2 Å³", "elastic_dipole_eV": {"PBEsol": [22.3, 22.3, 22.3, 0.0, 0.0, 0.0], "r²SCAN": [23.8, 23.8, 23.8, 0.0, 0.0, 0.0], "RPBE": [21.1, 21.1, 21.1, 0.0, 0.0, 0.0]}, "relaxation_volume_Å3": {"PBEsol": 20.7, "r²SCAN": 21.7, "RPBE": 22.6}, "slopes_of_the_formation_energy": {"meV_per_%_of_biaxial_strain": {"(0 0 1)": {"PBEsol": -155, "r²SCAN": -172, "RPBE": -145}}, "meV_per_%_of_strain_under_uniaxial_stress": {"[1 0 0]": {"PBEsol": -47, "r²SCAN": -53, "RPBE": -44}}}, "agreement_of_the_methods": "Each of the defect's volumes and slopes has 3 methods. Of the 3 that aren't close to zero, they agree on every sign, and their range is a median 16% of the largest size.", "series_in_PBEsol": {"hydrostatic_pressure": {"volume_change_%": [-1.5, 0.0, 1.5], "pressure_GPa": [2.68, 0.0, -2.5], "defect": {"change_in_formation_energy_meV": [339, 0, -331], "mean_distance_from_Y_to_its_8_nearest_Al_Å": [2.714, 2.73, 2.747]}}, "biaxial_strain_on_(0 0 1)": {"strain_%": [-2.0, -1.0, 0.0, 1.0, 2.0], "stress_GPa": [-3.42, -1.75, 0.0, 1.86, 3.87], "volume_change_per_unit_strain": 0.69, "defect": {"change_in_formation_energy_meV": [225, 130, 0, -182, -410], "mean_distance_from_Y_to_its_8_nearest_Al_Å": [2.715, 2.723, 2.73, 2.739, 2.75]}}, "uniaxial_stress_along_[1 0 0]": {"strain_%": [-1.0, 0.0, 1.0], "stress_GPa": [-1.16, 0.0, 1.02], "volume_change_per_unit_strain": 0.21, "defect": {"change_in_formation_energy_meV": [37, 0, -57], "mean_distance_from_Y_to_its_8_nearest_Al_Å": [2.728, 2.73, 2.733]}}}, "run_times": ["PBEsol relaxation, in the DFT code (128 atoms): 96 s on 32 vCPUs (Intel Xeon).", "PBEsol relaxation and search for lower states of the perfect supercell, in the DFT code (128 atoms): 56 s on 32 vCPUs (AMD EPYC).", "PBEsol relaxation and search for lower states, in the DFT code (128 atoms): 127 s on 32 vCPUs (Intel Xeon).", "PBEsol relaxations and searches for lower states under strain of the perfect supercell, in the DFT code, 3 runs (128 atoms): 116 to 393 s each on 32 vCPUs (AMD EPYC).", "PBEsol relaxations and searches for lower states under strain, in the DFT code, 3 runs (128 atoms): 307 to 1,907 s each on 32 vCPUs (Intel Xeon).", "r²SCAN relaxation and search for lower states of the perfect supercell, in the DFT code (128 atoms): 123 s on 32 vCPUs (AMD EPYC).", "r²SCAN relaxation and search for lower states, in the DFT code (128 atoms): 227 s on 32 vCPUs (AMD EPYC).", "RPBE relaxation and search for lower states of the perfect supercell, in the DFT code (128 atoms): 76 s on 32 vCPUs (AMD EPYC).", "RPBE relaxation and search for lower states, in the DFT code (128 atoms): 183 s on 32 vCPUs (AMD EPYC 9755)."]}